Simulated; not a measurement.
{"step": "Si–H + HF → Si–F + H₂", "site": "a dangling bond on Si, backed by two C and one N", "place": "0.6 Å into the 4H-SiC from interface 1, 4H-SiC(11-20) under nitrided SiO₂", "stack": "nitrided SiO₂ on 4H-SiC(11-20)", "series": ["a molecule that takes the H off one passivated site (at H162, a dangling bond on Si, backed by two C and one N) in a stack of nitrided SiO₂ on 4H-SiC(11-20), by the molecule", "the step X–H + HF → X–F + H₂ (X is the site's own atom), at the dangling bonds in a stack of nitrided SiO₂ on 4H-SiC(11-20)"], "model": "The clean cell has 251 atoms and is 10.7 × 10.1 Å in the plane. It repeats 15 Å of 4H-SiC and 12 Å of amorphous SiO₂, with no vacuum. In the plane the 4H-SiC has r²SCAN's lattice constant (a = 3.078 Å). The film is one small, fully bonded network of about 2.3 g/cm³, which stands in for the glass. Each face has seven Si–O and one C–Si bonds to the film, with six threefold N atoms in place of C. The cell is one of 48 networks that were annealed by switching bonds under a model of springs, with four H atoms on chosen sorts of site. The learned potential PET-MAD relaxed the lowest, and r²SCAN chose among eight for a low energy, a clean gap, a small field in the channel and a usual density. The cell was aged until 47 anneals and pushes with PET-MAD proposed nothing that r²SCAN put 0.01 eV lower. r²SCAN then relaxed its atoms and its period. A real interface has many local structures, and this is only one.", "method": "Plane-wave PAW DFT in our DFT code, with waves that fade out about a cutoff of 510 eV and end at 561, the one k-point (¼, ¼, ¼) and 0.01 eV of Gaussian smearing. A model of springs sketched routes for this step, with its possible partners and the sides from which they meet. A learned potential followed those, and proposed 2 routes. The meta-GGA r²SCAN took a single point at each one's top, and relaxed the ends of each, with all atoms free in a fixed lattice. It ran a climbing-image nudged elastic band of five inner images on 1 of them. The screened hybrid HSE06 then relaxed that route's ends and band again. The values in the double range-separated hybrid HISS are single points on HSE06's structures. The values in r²SCAN+rVV10 and the GGA RPBE are single points on r²SCAN's structures. The periodic images of each stage's fitted dipole are removed by this study's own model of layered dielectrics. Every functional's start, top and end were solved with a search for lower electronic states. This is one step at one site of one model, and another mechanism can be lower. The energies have no vibrations, tunnelling or temperature.", "known_errors": "Against 10 measured activation energies of H₂'s reaction with dangling bonds and of the H's loss, with zero-point terms, HSE06 was 0.35 eV off on average (16% of their size). That missed our marks, but beat predicting no change between like cases. The others' mean misses were: HISS 0.36 eV (17%), r²SCAN 0.39 eV (18%). At the Si and Ge of a channel, its barriers counted from H₂ in the gas were on average 0.33 eV too low (21%), and its energies to free an H atom 0.48 eV too high (18%). Some of the measured barriers count from H₂ dissolved in the oxide, which could move that first error by 0.1 eV (6%) either way. Those are all in Si, SiGe, SiC or SiO₂, and no other material's, passivant's or step's energy was checked. In 162 cases drawn at random, a wider search from another seed found a top over 0.1 eV lower in r²SCAN for 11, by up to 1.05 eV (65% of its barrier). In 124 cases, VASP's r²SCAN barrier on the same structures differed by 0.01 eV on average (0.9%). A site alone was relaxed once from the clean stack's structure, with no search for lower forms. ", "notes": ["In HSE06 the program warned that an end may lie above its minimum, which would make the barrier from it too low.", "In r²SCAN another route's end, with the products placed otherwise, lies 0.36 eV under this one's, so the barrier from there is that much higher."], "conventions": "The reaction energy is the end's less the start's. Each is this route's own local minimum, with the reactants or the products side by side, and their lowest form can lie well under it. Atoms keep their numbers in the clean stack, but for added ones and the site's own H, which follow those, and z runs across the layers. Each near atom is given in one periodic image, so a bond may cross the cell's edge. An IAO charge is an atom's charge in our DFT code's intrinsic atomic orbitals.", "bonds_in_HSE06": {"broken": ["Si157–H252", "F253–H254"], "formed": ["Si157–F253", "H252–H254"]}, "barrier_eV": {"HSE06": 1.28, "HISS": 1.4, "r²SCAN": 1.21, "r²SCAN+rVV10": 1.2, "RPBE": 1.11}, "reverse_barrier_eV": {"HSE06": 1.82, "HISS": 2.01, "r²SCAN": 1.83, "r²SCAN+rVV10": 1.82, "RPBE": 1.64}, "reaction_energy_eV": {"HSE06": -0.53, "HISS": -0.61, "r²SCAN": -0.63, "r²SCAN+rVV10": -0.62, "RPBE": -0.53}, "eV over the neutral passivated site alone and HF in the gas": {"start": {"HSE06": 0.26, "HISS": 0.21, "r²SCAN": 0.06, "r²SCAN+rVV10": -0.1, "RPBE": 0.67}, "top": {"HSE06": 1.55, "HISS": 1.61, "r²SCAN": 1.27, "r²SCAN+rVV10": 1.1, "RPBE": 1.78}, "end": {"HSE06": -0.27, "HISS": -0.4, "r²SCAN": -0.56, "r²SCAN+rVV10": -0.72, "RPBE": 0.14}}, "eV over the neutral passivated site alone and H₂ in the gas": {"start": {"HSE06": 1.48, "HISS": 1.49, "r²SCAN": 1.5, "r²SCAN+rVV10": 1.4, "RPBE": 1.8}, "top": {"HSE06": 2.76, "HISS": 2.89, "r²SCAN": 2.71, "r²SCAN+rVV10": 2.59, "RPBE": 2.91}, "end": {"HSE06": 0.94, "HISS": 0.88, "r²SCAN": 0.88, "r²SCAN+rVV10": 0.77, "RPBE": 1.27}}, "reaction_energy_between_the_separated_parts_eV": {"HSE06": -1.22, "HISS": -1.28, "r²SCAN": -1.44, "r²SCAN+rVV10": -1.5, "RPBE": -1.13}, "agreement_of_the_functionals": {"spread_of_the_barrier": "0.29 eV, or 23% of HSE06's barrier", "all_give_the_reaction_energy_one_sign": true}, "paths": {"HSE06": {"distance_along_it_angstrom": [0.0, 1.18, 2.59, 3.86, 5.54, 6.93, 8.34], "uncorrected_energy_eV": [0.0, 0.09, 0.09, 0.19, 1.28, -0.27, -0.53], "lengths_angstrom": {"Si157–H252": [1.46, 1.46, 1.46, 1.48, 1.66, 2.54, 3.38], "Si157–F253": [3.43, 3.32, 3.38, 3.3, 1.99, 1.61, 1.59], "H252–H254": [2.58, 2.62, 2.21, 1.38, 0.99, 0.74, 0.73], "F253–H254": [0.94, 0.93, 0.93, 0.93, 1.15, 1.86, 2.13]}}, "r²SCAN": {"distance_along_it_angstrom": [0.0, 1.25, 2.69, 3.58, 5.27, 6.59, 8.18], "uncorrected_energy_eV": [0.0, 0.06, 0.13, 0.17, 1.21, -0.29, -0.62], "lengths_angstrom": {"Si157–H252": [1.47, 1.46, 1.46, 1.48, 1.66, 2.53, 3.41], "Si157–F253": [3.49, 3.3, 3.34, 3.33, 2.01, 1.62, 1.6], "H252–H254": [2.58, 2.75, 1.96, 1.37, 0.98, 0.73, 0.73], "F253–H254": [0.94, 0.94, 0.93, 0.94, 1.16, 1.84, 2.13]}}}, "hydrogen's_vibrations_in_r²SCAN": {"moving_atoms_with_all_others_held": ["H252", "H254"], "harmonic_modes_per_cm": {"start": [583, 781, 792, 798, 2284, 3480], "top": ["736i", 489, 1099, 1197, 1771, 2051], "end": [406, 468, 513, 707, 789, 4526]}, "zero_point_energy_to_add_eV": {"barrier": {"H": -0.131, "D": -0.093}, "reverse_barrier": {"H": -0.05, "D": -0.035}, "reaction_energy": {"H": -0.081, "D": -0.057}}}, "rates": {"about": "Estimates as (kT/h) exp(−barrier/kT), with any zero-point term above, and with no entropy or tunnelling. They are for atoms that already lie as at that end, so the supply of a reactant isn't in them. A barrier under 0.15 eV has none, nor has a path with no top between its ends, or an end that is held or that lies over a dip. The isotope ratio is from the harmonic partition functions of the modes above. An error of 0.1 eV is a factor of 18 at 125 °C, and of 6 at 400 °C.", "forward at 125 °C": {"log10_per_second": {"HSE06": -1.6, "HISS": -3.1, "r²SCAN": -0.7, "r²SCAN+rVV10": -0.6, "RPBE": 0.5}, "spread_in_decades": 3.6, "rate_over_that_with_D_for_every_moving_H": 3.5}, "forward at 400 °C": {"log10_per_second": {"HSE06": 4.5, "HISS": 3.6, "r²SCAN": 5.1, "r²SCAN+rVV10": 5.1, "RPBE": 5.8}, "spread_in_decades": 2.2, "rate_over_that_with_D_for_every_moving_H": 2.3}, "reverse at 125 °C": {"log10_per_second": {"HSE06": -9.5, "HISS": -11.9, "r²SCAN": -9.6, "r²SCAN+rVV10": -9.5, "RPBE": -7.2}, "spread_in_decades": 4.7, "rate_over_that_with_D_for_every_moving_H": 2.3}, "reverse at 400 °C": {"log10_per_second": {"HSE06": -0.1, "HISS": -1.5, "r²SCAN": -0.2, "r²SCAN+rVV10": -0.1, "RPBE": 1.2}, "spread_in_decades": 2.7, "rate_over_that_with_D_for_every_moving_H": 2.1}}, "electrons_in_HSE06": {"gap of 4H-SiC, eV": 3.13, "start": {"iao_charges": {"H252": -0.1, "F253": -0.51, "H254": 0.45, "Si157": 1.02}}, "top": {"iao_charges": {"H252": -0.14, "F253": -0.51, "H254": 0.33, "Si157": 1.25}}, "end": {"iao_charges": {"H252": -0.02, "F253": -0.53, "H254": 0.01, "Si157": 1.45}}}, "ends_in_HSE06": {"start": [{"atom": "H252", "bonds_angstrom": {"Si157": 1.465}}, {"atom": "F253", "bonds_angstrom": {"H254": 0.937}}, {"atom": "H254", "bonds_angstrom": {"F253": 0.937}}, {"atom": "Si157", "bonds_angstrom": {"H252": 1.465, "N148": 1.77, "C144": 1.888, "C158": 1.905}, "bond_angles_degrees": [103.0, 108.5, 108.8, 110.2, 111.1, 114.9]}], "end": [{"atom": "H252", "bonds_angstrom": {"H254": 0.734}}, {"atom": "F253", "bonds_angstrom": {"Si157": 1.592}}, {"atom": "H254", "bonds_angstrom": {"H252": 0.734}}, {"atom": "Si157", "bonds_angstrom": {"F253": 1.592, "N148": 1.744, "C144": 1.88, "C158": 1.884}, "bond_angles_degrees": [102.6, 103.6, 108.7, 111.0, 113.1, 117.7]}]}, "near_atoms_in_HSE06_angstrom": {"start": {"H254": [1.27, -0.4, 1.88], "H252": [0.16, -0.21, -0.45], "F253": [0.41, -0.06, 1.72], "Si157": [0.78, 0.31, -1.67], "O228": [-2.0, -1.05, 1.58], "C158": [0.79, 2.22, -1.63], "N148": [2.36, -0.44, -1.86], "O243": [-1.74, 2.51, -0.35], "O198": [-1.87, -2.44, -0.59], "O220": [-1.84, 1.57, 2.09], "C144": [-0.19, -0.33, -3.16], "O194": [1.39, 2.64, 1.25], "Si188": [-1.89, -2.51, 1.0], "Si183": [-2.41, 0.14, 2.56], "N156": [-2.98, -0.32, -1.93], "Si147": [2.39, -2.19, -1.61], "O231": [2.8, -0.98, 2.05], "Si169": [-2.48, 2.61, 1.06], "Si137": [-1.95, 0.32, -3.2], "Si143": [-0.13, -2.23, -3.17], "Si155": [-2.86, -2.08, -1.81], "O244": [2.21, 1.16, 3.34], "Si186": [2.96, -2.53, 1.57], "O199": [0.06, -1.97, 3.84], "Si184": [3.45, 0.25, 2.9], "O234": [1.82, -3.35, 2.38], "Si139": [1.64, 2.83, -3.22], "Si129": [3.35, 0.27, -3.17], "O251": [-4.06, 2.24, 0.92], "Si125": [0.71, 0.29, -4.72], "Si149": [-4.56, 0.42, -1.71], "O215": [-5.03, 0.06, -0.17]}, "top, those over 0.1 Å from the start": {"H254": [0.0, 0.0, 0.0], "H252": [-0.63, 0.03, -0.76], "F253": [1.11, 0.06, 0.32], "O228": [-1.81, -1.04, 1.6], "O231": [2.95, -1.05, 2.04], "O244": [2.1, 1.09, 3.23]}, "end, those over 0.1 Å from the start": {"H254": [-1.64, 0.34, 0.22], "H252": [-2.22, 0.26, -0.23], "F253": [0.35, -0.22, -0.26], "O228": [-1.85, -1.15, 1.86], "O243": [-1.69, 2.65, -0.3], "O198": [-1.91, -2.3, -0.52], "O231": [2.85, -0.97, 1.96], "O244": [2.12, 1.12, 3.26]}}, "run_times": ["r²SCAN relaxation in our DFT code (251 atoms): 35 s on 16 vCPUs (AMD EPYC).", "r²SCAN single point with a search for lower states in our DFT code, 5 runs (251 to 253 atoms): 76 to 230 s each on 16 vCPUs (AMD EPYC, AMD EPYC 9755, Intel Xeon).", "sketches of the reaction's routes from a model of springs: 5 s on 2 vCPUs (Intel Xeon).", "searches for saddles and their ends with a learned potential, and not DFT (253 atoms): 109 s on one shared H100.", "r²SCAN single point in our DFT code, 2 runs (253 atoms): 33 to 40 s each on 16 vCPUs (AMD EPYC).", "r²SCAN relaxation of a reaction's end in our DFT code, 5 runs (251 to 253 atoms): 43 to 400 s each on 16 vCPUs (AMD EPYC, Intel Xeon, Intel Xeon 6975P-C).", "r²SCAN elastic band in our DFT code (253 atoms): 1,438 s on 16 vCPUs (AMD EPYC 9755).", "HSE06 relaxation in our DFT code (251 atoms): 246 s on 16 vCPUs (AMD EPYC).", "HSE06 single point with a search for lower states in our DFT code (251 atoms): 25 s on one H200.", "HSE06 relaxation of a reaction's end in our DFT code, 3 runs (251 to 253 atoms): 214 to 379 s each on 16 vCPUs (AMD EPYC, AMD EPYC 9755, Intel Xeon).", "HSE06 elastic band in our DFT code (253 atoms): 3,955 s on 32 vCPUs (AMD EPYC 9755).", "HSE06 single point with a search for lower states in our DFT code, 4 runs (251 to 253 atoms): 736 to 1,654 s each on 16 vCPUs (AMD EPYC, Intel Xeon).", "HISS single point with a search for lower states in our DFT code, 4 runs (251 to 253 atoms): 976 to 2,179 s each on 16 vCPUs (Intel Xeon).", "HISS single point with a search for lower states in our DFT code (251 atoms): 45 s on one H200.", "RPBE single point with a search for lower states in our DFT code, 5 runs (251 to 253 atoms): 72 to 131 s each on 16 vCPUs (AMD EPYC, AMD EPYC 9755, Intel Xeon).", "r²SCAN+rVV10 single point with a search for lower states in our DFT code, 5 runs (251 to 253 atoms): 113 to 214 s each on 16 vCPUs (AMD EPYC, AMD EPYC 9755).", "r²SCAN displacements of hydrogen in our DFT code, 3 runs (253 atoms): 399 to 728 s each on 16 vCPUs (AMD EPYC 9755, Intel Xeon)."]}